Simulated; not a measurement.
{"formula": "Rb2Zr(AsO4)2", "space_group": "P-3", "property": "effective masses", "method": {"name": "r²SCAN without spin–orbit coupling or phonons, as the bare bands' conductivity masses, averaged over each edge's carriers at 300 K", "program": "The DFT code and BoltzTraP2 26.3.1", "known_error": "We have no test on bands as narrow as its holes', whose masses depend strongly on the functional, and whose real carriers often hop as small polarons, while in our tests the electrons' masses of 12 semiconductors were 8% off HSE06's."}, "notes": ["A carrier's mass is the harmonic mean over directions.", "The distance to the next band is the least at one k-point, among the states within 0.1 eV of the edge.", "Coordinates of k are in the reciprocal axes of the conventional cell.", "The remaining notes are on the crystal's structure and ground state.", "The gap in r²SCAN is typically 20 to 30% too narrow, by our tests."], "structure": {"cell": {"a": 5.373, "c": 9.581}, "sites": [["Rb", "2d", "1/3", "2/3", 0.3516], ["Zr", "1a", 0, 0, 0], ["As", "2d", "1/3", "2/3", 0.8149], ["O", "2d", "1/3", "2/3", 0.6414], ["O", "6g", 0.0683, 0.3448, 0.8733]], "relaxed_in": "r²SCAN", "starting_structure": "a calculated one, made by putting other elements into a structure from the Materials Project or the Crystallography Open Database and relaxing it with the learned potential PET-OMat"}, "values": {"electron_mass_mₑ": 1.0, "electron_masses_by_direction_mₑ": {"in the ab plane": 0.86, "along c": 1.7}, "electron_density_of_states_mass_mₑ": 1.1, "effective_density_of_conduction_states_at_300_K_per_cm3": 2.8e+19, "conduction_bottom_at": "Γ", "distance_to_the_next_conduction_band_eV": 0.53, "hole_mass_mₑ": 18, "hole_masses_by_direction_mₑ": {"in the ab plane": 16, "along c": 24}, "hole_density_of_states_mass_mₑ": 27, "effective_density_of_valence_states_at_300_K_per_cm3": 3.5e+21, "valence_top_at": "near k = (0.18, −0.09, 0.37)", "distance_to_the_next_valence_band_eV": 0.0}, "ground_state": {"method": "r²SCAN", "program": "dft", "energy_above_hull_meV_per_atom": 0, "magnetic_order": "none"}, "run_times": {"this_property": ["r²SCAN single point with band energies, 2 runs (13 atoms, 48 k-points): 11 s (bands at 1 k-point) and 13 s (bands at 44 k-points) on 4 vCPUs (Intel Xeon).", "r²SCAN single point with band energies, 4 runs (13 atoms, 48 k-points): from 6 s (bands at 83 k-points) to 28 s (bands at 301 k-points) on 16 vCPUs, summing to 65 s.", "BoltzTraP2, band interpolation and Boltzmann transport (13 atoms, 8 bands, 388 irreducible k-points): 6 s on 4 vCPUs (Intel Xeon).", "Together these used 19 vCPU-minutes."]}}